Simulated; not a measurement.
{"formula": "GdNi3Al9", "space_group": "R32", "property": "orbital make-up of the electronic states", "method": {"name": "r²SCAN, with Löwdin's projections of the states", "program": "our DFT code", "known_error": "In our tests on 61 crystals, our DFT code and VASP agreed within 0.05 eV on a centre and 1 point on a share nine times in ten, but another choice of orbitals often changes a share by 10 to 60% of itself, and typically moves a centre by 0.1 eV, or by 0.3 for an early metal's d and 0.7 for a metal's p."}, "notes": ["Our DFT code projects the states on free atoms' orbitals, made orthogonal by Löwdin's method, and our own script averages over energy, so counts and shares are approximate.", "A shell's centre is the mean energy of the middle 80% of its filled states, over all its element's atoms, and its marks are the means around their 10% and 90% points. Its count includes its share of the bonds, so a formally empty shell has one too.", "r²SCAN puts Gd's filled 4f states about 3 eV too high, and its empty ones too low.", "Energies are from the Fermi level, and states are counted down to −12 eV, or −17 for Gd 5d and Al 3p. A shell may have gaps between its marks, so its centre is a mean and needn't be a level. Weight in a distant band can pull a mark far out, and the centre too.", "Densities of states are of both spins, and are converged to about 5%, except beside narrow peaks and in dips. Those at the Fermi level are averaged over about 0.1 eV, so beside a steep edge they take in its tail.", "The rest of the states lies in shells that aren't named, such as most elements' outer s, or in no orbital, as between the atoms. Most metals' empty p shells aren't projected on, so their neighbours' counts and shares take in part of that weight.", "The d shell of Gd is wide enough to take in part of the neighbours' states, so its weight in the filled states and at the Fermi level can be too high.", "These states are calculated without spin–orbit coupling, which would split Gd 4f.", "The remaining notes are on the crystal's structure and ground state.", "r²SCAN can choose the wrong magnetic order in a metal."], "values": {"filled_shells": {"Gd 5d": {"electrons_per_atom": 2.6, "centre_eV": -2.38, "lower_mark_eV": -5.9, "upper_mark_eV": -0.4}, "Gd 4f": {"electrons_per_atom": 7.0, "centre_eV": -4.86, "lower_mark_eV": -4.9, "upper_mark_eV": -4.8}, "Ni 3d": {"electrons_per_atom": 8.9, "centre_eV": -2.53, "lower_mark_eV": -3.7, "upper_mark_eV": -1.4}, "Al 3p": {"electrons_per_atom": 2.2, "centre_eV": -3.53, "lower_mark_eV": -7.6, "upper_mark_eV": -0.8}}, "states_at_the_fermi_level_per_eV_per_atom": 0.18, "mean_states_per_eV_per_atom_in_ranges_from_the_fermi_level": {"−1.5 to 0 eV": 0.49, "−0.3 to 0 eV": 0.23, "0 to 0.3 eV": 0.15, "0 to 1.5 eV": 0.23}, "shares_at_the_fermi_level_percent": {"Al 3p": 48, "Ni 3d": 20, "Gd 5d": 18, "Gd 4f": 1, "the rest": 13}, "states_at_the_fermi_level_per_eV_per_atom_of_its_element": {"Gd 5d": 0.43, "Gd 4f": 0.017, "Ni 3d": 0.16, "Al 3p": 0.13}}, "structure": {"cell": {"a": 7.255, "c": 27.319}, "sites": [["Gd", "6c", 0, 0, 0.1668], ["Ni", "18f", 0, 0.6606, 0.4179], ["Al", "6c", 0, 0, 0.0518], ["Al", "6c", 0, 0, 0.2819], ["Al", "6c", 0, 0, 0.3867], ["Al", "9d", 0.6658, 0, 0], ["Al", "9e", 0.7923, 0, 0.5], ["Al", "18f", 0, 0.329, 0.5683]], "relaxed_in": "r²SCAN", "starting_structure": "a calculated one from the Materials Project"}, "ground_state": {"method": "r²SCAN", "program": "our DFT code", "energy_above_hull_meV_per_atom": 0, "magnetic_order": "antiferromagnetic"}, "notes_on_the_results": {"notes": ["Within 1.5 eV of the Fermi level the density of states, per eV and atom and averaged over about 0.1 eV, is highest (0.78) at −1.25 eV. Within 1.5 eV of the Fermi level it is lowest (0.11) at +0.65 eV."]}, "run_times": {"this_property": ["Our DFT code, r²SCAN single point with density of states (26 atoms, 6×6×6 k-mesh, 11×11×11 k-mesh for the density of states, spin-polarised): 5.8 min on 16 vCPUs (AMD EPYC)."]}}